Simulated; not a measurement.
{"formula": "YBiNi2O6", "space_group": "R3", "property": "magnetic ground state among collinear orders", "method": {"name": "r²SCAN+U (U = 2.4 eV on Ni)", "program": "dft", "known_error": "On oxides and halides with a U in our tests, it told rightly whether a magnet has a net moment or is an antiferromagnet in 158 of 184, missed measured ordered moments by 0.3 μB on average, and gave an order to 10 of 11 that really have none. Its competing phases and elements may have used one too. Put on one zero, their energies agreed within 0.13 meV per atom in nine of ten, but about one magnetic run in fifty ended in another state."}, "notes": ["The moments are spins alone, and a site's is that within a sphere whose radius is about 0.4 of its atom's shortest bond.", "A label such as Ni1 counts that element's sites, in the structure's order.", "The values with spin–orbit coupling rest on a further run, with no atom moved and the spins started along c. All the others leave it out.", "In our tests on oxides of divalent Mn or Ni, the gap in r²SCAN with a U was mostly too narrow, by up to 1.8 eV."], "caution": "Some of these results are doubtful; see the notes after them.", "structure": {"cell": {"a": 5.374, "c": 14.348}, "sites": [["Y", "3a", 0, 0, 0], ["Bi", "3a", 0, 0, 0.4895], ["Ni", "3a", 0, 0, 0.2853], ["Ni", "3a", 0, 0, 0.7881], ["O", "9b", 0.0151, 0.3148, 0.8824], ["O", "9b", 0.0247, 0.6285, 0.0532]], "relaxed_in": "r²SCAN+U (U = 2.4 eV on Ni)", "starting_structure": "a calculated one from the Alexandria database"}, "values": {"magnetic_order": "ferrimagnetic", "kind_of_order_is_decided_in_this_method": true, "net_moment_μB_per_formula_unit": 0.0, "site_moments_μB": {"Ni1": 1.67, "Ni2": -1.67}, "with_spin_orbit": {"sizes_of_spin_moments_μB": {"Ni": 1.67}}, "without_it_on_the_same_k_points": {"sizes_of_spin_moments_μB": {"Ni": 1.67}}, "list_of_orders": [{"order": "the ground state's order (spins opposed in all of the Ni1–Ni2 pairs at 3.90 Å and all at 3.95 Å)", "energy_meV_per_magnetic_atom": -37}, {"order": "spins opposed in 2/3 of the Ni1–Ni2 pairs at 3.90 Å and 2/3 at 3.95 Å", "energy_meV_per_magnetic_atom": -25}, {"order": "spins opposed in none of the Ni1–Ni2 pairs at 3.90 Å and all at 3.95 Å", "energy_meV_per_magnetic_atom": -24}, {"order": "spins opposed in 1/3 of the Ni1–Ni2 pairs at 3.90 Å and 2/3 at 3.95 Å", "energy_meV_per_magnetic_atom": -21}, {"order": "parallel spins", "energy_meV_per_magnetic_atom": 0}]}, "ground_state": {"method": "r²SCAN+U", "program": "dft", "energy_above_hull_meV_per_atom": 28}, "notes_on_the_results": {"notes": ["By their coarse meshes of k-points, the list's energies can be several meV off.", "Its opposed Ni moments are equal, as in an antiferromagnet, and it counts as ferrimagnetic only because no symmetry relates their sites. Spins are opposed in all of the Ni1–Ni2 pairs at 3.89 Å and in all at 3.94 Å. The pairs that O bridges at over 140° are Ni–O–Ni at 3.94 Å (142°), all opposed.", "This is the lowest state found from nine collinear starts. The list's distances and energies, per Ni, are from rougher runs with fewer k-points, on the structure relaxed from parallel spins. With the two compared states relaxed and with the full k-points, this state lies 40 meV per Ni below parallel spins. The list leaves out further states, from −17.2 up."]}}